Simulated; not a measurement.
{"material": "A free film of monoclinic (P2₁/c) Hf0.5Zr0.5O2 with (011) faces, 8 layers of cations thick, at its crystal's own lattice, with 3 × (O replaced by 2 F) on each face of the cell", "series": ["A free film of monoclinic (P2₁/c) Hf0.5Zr0.5O2 with (011) faces, 8 layers of cations thick, at its crystal's own lattice, with both faces ended alike. What changes is the ending.", "A free film of a compound in the phase monoclinic (P2₁/c) with (011) faces, 8 layers of cations thick, at its crystal's own lattice, with 3 × (O replaced by 2 F) on each face of the cell. What changes is the compound.", "A free film of monoclinic (P2₁/c) Hf0.5Zr0.5O2 with (011) faces, 8 layers of cations thick, at its crystal's own lattice, with n × (O replaced by 2 F) on each face of the cell. What changes is the number n.", "A free film of Hf0.5Zr0.5O2 with faces that come from the fluorite cube's {110}, 8 layers of cations thick, at its crystal's own lattice, with 3 × (O replaced by 2 F) on each face of the cell. What changes is the phase and its face."], "method": "Plane-wave PAW DFT in VASP 6.6.1, with static nuclei and a 600 eV cutoff, on a neutral periodic film of Hf8Zr8O26F12 with 14 Å of vacuum and a dipole correction. It was cut from the crystal's r²SCAN+rVV10 structure (indexed on a cell of 5.107, 5.209 and 5.268 Å at 90.0°, 99.2° and 90.0°), with a face of 5.107 × 7.409 Å at 83.5°. Hf and Zr fill alternate planes, which cross the film. Energies are on a 3×1 k-mesh that is shifted off Γ. Levels are on a 2×2 one with Γ, which can miss a band's edge, and so are HSE06's energies, as differences from r²SCAN+rVV10's. One-shot HSE06 is HSE06's energy and levels on r²SCAN+rVV10's orbitals, without self-consistency. There is no vibrational energy, substrate or electrode. The learned potential PET-MAD, with an electrostatic term of ours, relaxed 2170 arrangements of a face on 3 cuts of the crystal, with the inside held, and then 67 whole films. It also relaxed 5 starts made from the forms that like films take at another thickness or strain, in a smaller cell or in a like compound, or from its own with Hf and Zr exchanged. With steps from PET-MAD, r²SCAN+rVV10 relaxed 9 structures, and this is the lowest that keeps the phase. The others ended +0.01, +1.03, +1.31, +1.34, +1.45, +1.46, +1.51 and +1.55 eV from it. No larger cell was searched, and no other phase unless this film or a like one fell into it. Every atom was free, with no symmetry. The other functionals' values are single points on that structure and on its crystal's. By our own marks, a film keeps its phase if at most a twentieth of its middle layers' bonds break, as few are new, and as vectors they lie within 0.42 Å of the crystal's on average. A bond that moves by over 1.2 Å counts as broken.", "known_errors": ["We have no measured energy for this sort of ending.", "The crystals' ionisation energies in HSE06, one-shot or self-consistent, against 9 from photoemission on oxides and GaN: 7% off on average (our mark is 10%), and 3 are too large in size; the changes between them are 71% off (mark 50%), and 24 of 27 go the right way. This missed our marks.", "A search with twice the effort, from another seed, found a lower form, by over 0.02 J/m², in 3 of 34 films with an ending or moved ions that keep their phase. The largest gain was 0.09 J/m², or 8% of their mean surface energy.", "The records give the forms so found, but a film with no such start may have missed as much.", "In PBEsol, Quantum ESPRESSO's energies for each area differ from VASP's by 1.1% on average, in 82 of our bare films.", "On average over the 306 of our bare Hf0.5Zr0.5O2 films that had both, one-shot HSE06 differs from self-consistent HSE06 by 0.2% in the energy for each area, +0.05 eV (+0.6%) in the ionisation energy and +0.13 eV (+2.4%) in the gap."], "thickness_at_the_crystal's_density_nm": 1.47, "r²SCAN+rVV10_phase": "Of the 73 bonds that its middle has as cut, it has broken 0, and it has made 0 new. As vectors they lie 0.06 Å from the crystal's. The coordination there is 6.7. So it keeps its phase.", "energies": {"about": "The film's energy over that of its crystal and the gases, for the area of its two faces, so it's their mean. The cell takes up 12 HF and gives off 6 H2O, as free molecules at 0 K.", "surface_energy_J_per_m2": {"r²SCAN+rVV10": -1.068, "r²SCAN": -1.225, "PBEsol": -1.012, "LDA": -1.113, "one-shot HSE06": -1.087}, "the_compound's_usual_phase": "monoclinic (P2₁/c)", "the_film's_energy_over_that_phase's_crystal_and_the_gases_meV_per_cation": {"r²SCAN+rVV10": -313.4, "r²SCAN": -359.1, "PBEsol": -296.7, "LDA": -326.3, "one-shot HSE06": -318.8}, "coverage": "7.98 × (O replaced by 2 F) per nm²", "energy_of_the_change_from_the_bare_film_eV": {"for": "each (O replaced by 2 F)", "r²SCAN+rVV10": -2.312, "r²SCAN": -2.261, "PBEsol": -2.011, "LDA": -2.244, "one-shot HSE06": -2.06, "methods_agree_on_the_sign": "yes"}}, "r²SCAN+rVV10_stress": {"about": "The film's stress beyond its crystal's, as the mean of its two faces. It's positive where a face would shrink, and x is along the cell's first axis.", "surface_stress_N_per_m": {"xx": 0.71, "yy": 1.18, "xy": 0.54}}, "levels_eV": {"the_top's_vacuum_over_the_bottom's": {"r²SCAN+rVV10": -0.67, "r²SCAN": -0.67, "PBEsol": -0.62, "LDA": -0.63}, "about_the_edges": "Against the vacuum beside each face. The film's own edges are its last filled and first empty levels, wherever in the film they lie. The crystal's edges are those of the bulk, placed by the mean potential at the middle layers' cations, so they leave out surface states and confinement.", "the_film's_own_edges": {"r²SCAN+rVV10": {"top": {"ionisation_energy": 8.79, "electron_affinity": 4.34}, "bottom": {"ionisation_energy": 9.47, "electron_affinity": 5.02}, "gap": 4.45}, "one-shot HSE06": {"top": {"ionisation_energy": 9.54, "electron_affinity": 3.89}, "bottom": {"ionisation_energy": 10.21, "electron_affinity": 4.56}, "gap": 5.65}}, "the_crystal's_edges": {"r²SCAN+rVV10": {"top": {"ionisation_energy": 8.7, "electron_affinity": 4.44}, "bottom": {"ionisation_energy": 9.38, "electron_affinity": 5.11}, "gap": 4.27}, "one-shot HSE06": {"top": {"ionisation_energy": 9.43, "electron_affinity": 3.99}, "bottom": {"ionisation_energy": 10.11, "electron_affinity": 4.66}, "gap": 5.45}}, "change_in_the_crystal's_ionisation_energy_from_the_bare_film_as_the_faces'_mean": {"r²SCAN+rVV10": 2.73, "one-shot HSE06": 2.73, "methods_agree_on_the_sign": "yes"}}, "r²SCAN+rVV10_structure": {"about": "Coordinations are Hoppe's effective ones, with their weighted bond lengths. An anion's charge is Bader's, with its hydrogens'. A face's anions are those down to 1.2 Å under its outer layer of cations.", "space_group_within_0.05_A": "P1", "its_cut_leaves_two_like_faces": false, "the_crystal": {"coordination": 6.7, "bond_A": 2.134, "bader_charge_e": 2.66, "anions": ["4 O on 3 cations at 2.09 Å, -1.31 e", "4 O on 4 cations at 2.20 Å, -1.36 e"]}, "layers_of_cations_from_the_top": {"coordination": [6.5, 7.0, 6.7, 6.7, 6.7, 6.7, 6.8, 6.6], "bond_A": [2.095, 2.148, 2.128, 2.133, 2.133, 2.131, 2.116, 2.087], "bader_charge_e": [2.76, 2.7, 2.67, 2.66, 2.66, 2.66, 2.7, 2.77]}, "each_face's_anions_and_any_foreign_ones_inside": {"top": ["1 F on 1 cation at 1.89 Å, -0.67 e", "4 F on 2 cations at 2.14 Å, -0.74 e", "1 F on 3 cations at 2.25 Å, -0.78 e", "1 O on 3 cations at 2.07 Å, -1.27 e", "1 O on 4 cations at 2.23 Å, -1.34 e"], "bottom": ["1 F on 1 cation at 1.88 Å, -0.65 e", "5 F on 2 cations at 2.10 Å, -0.74 e", "1 O on 3 cations at 2.12 Å, -1.31 e", "1 O on 4 cations at 2.20 Å, -1.35 e"]}, "cell_A": [[5.107, 0.0, 0.0], [0.842, 7.361, 0.0], [0.0, 0.0, 32.1]], "fractional_positions": {"F": "0.1349 0.5507 0.7814; 0.8109 0.8748 0.7307; 0.7922 0.4181 0.7244; 0.3349 0.8085 0.7210; 0.4790 0.1602 0.7106; 0.8962 0.1102 0.6729; 0.6614 0.6582 0.2985; 0.5341 0.3255 0.2984; 0.1635 0.8809 0.2761; 0.0563 0.3724 0.2723; 0.6843 0.0038 0.2642; 0.2681 0.1296 0.2186", "Zr": "0.0360 0.6314 0.7271; 0.6005 0.3705 0.6662; 0.0919 0.0892 0.6123; 0.6853 0.8768 0.5484; 0.1654 0.5849 0.5003; 0.7658 0.3768 0.4334; 0.2530 0.0856 0.3847; 0.8553 0.8765 0.3195", "O": "0.2508 0.5061 0.6818; 0.7771 0.6596 0.6708; 0.2684 0.8473 0.6424; 0.4417 0.1596 0.6362; 0.9135 0.3657 0.6187; 0.8107 0.8861 0.6118; 0.4407 0.5044 0.6087; 0.3147 0.9924 0.5633; 0.9510 0.6195 0.5617; 0.8508 0.1461 0.5559; 0.3478 0.3389 0.5303; 0.4976 0.6588 0.5292; 0.9926 0.8634 0.5012; 0.8914 0.3836 0.4973; 0.5210 0.0044 0.4915; 0.4010 0.4988 0.4508; 0.0344 0.1219 0.4463; 0.9299 0.6426 0.4408; 0.5787 0.1613 0.4143; 0.4353 0.8390 0.4138; 0.0736 0.3626 0.3864; 0.9736 0.8909 0.3831; 0.5923 0.4958 0.3754; 0.0813 0.6285 0.3357; 0.4908 0.9993 0.3353; 0.0136 0.1424 0.3265", "Hf": "0.5728 0.9271 0.6745; 0.0718 0.6314 0.6242; 0.6728 0.4192 0.5594; 0.1580 0.1283 0.5089; 0.7610 0.9195 0.4429; 0.2385 0.6289 0.3949; 0.8537 0.4231 0.3289; 0.3099 0.1287 0.2769"}}, "notes_on_the_results": {"doubts": ["It lies on another cut of the crystal than the one that breaks the fewest bonds, on which it ended higher or left its phase. Its cut leaves part of a rumpled layer on each face, so each of its layers here joins parts of two. Like films may lie on either cut, and a difference between them can be mainly due to that.", "The bare film that its change counts from lies on another cut of the crystal, so that change includes rearranging the film from one cut to the other."]}, "run_times": ["a crystal's r²SCAN+rVV10 relaxation in VASP, with steps from PET-MAD (12 atoms): 255 s on 16 vCPUs (AMD EPYC).", "a search of the faces with the learned potential PET-MAD, 7 runs (48 to 54 atoms): 180 to 527 s each on 16 vCPUs (AMD EPYC, Intel Xeon).", "a film's r²SCAN+rVV10 relaxation in VASP, with steps from PET-MAD, 10 runs (48 to 54 atoms): 394 to 1,876 s each on 16 vCPUs (AMD EPYC, Intel Xeon).", "relaxations with the learned potential PET-MAD, 6 runs (48 to 54 atoms): 29 to 45 s each on 8 vCPUs (AMD EPYC, Intel Xeon).", "a film's single points in VASP, in r²SCAN+rVV10, r²SCAN, PBEsol and the LDA, with Bader's charges by critic2, 2 runs (48 to 54 atoms): 848 to 1,109 s each on 16 vCPUs (AMD EPYC, Intel Xeon).", "a film's one-shot HSE06 single point in VASP, after one in r²SCAN+rVV10, 2 runs (48 to 54 atoms): 749 to 990 s each on 16 vCPUs (AMD EPYC, Intel Xeon).", "a crystal's single points in VASP, in r²SCAN+rVV10, r²SCAN, PBEsol and the LDA, with Bader's charges by critic2 (12 atoms): 194 s on 8 vCPUs (Intel Xeon).", "a crystal's one-shot HSE06 single point in VASP, after one in r²SCAN+rVV10, 2 runs (12 atoms): 210 to 284 s each on 8 vCPUs (AMD EPYC).", "a crystal's single points in VASP, in r²SCAN+rVV10, r²SCAN, PBEsol and the LDA, with Bader's charges by critic2 (12 atoms): 322 s on 16 vCPUs (AMD EPYC).", "a film's HSE06 single point in VASP, after one in r²SCAN+rVV10 (48 atoms): 6,863 s on 32 vCPUs (AMD EPYC).", "a crystal's HSE06 single point in VASP, after one in r²SCAN+rVV10 (12 atoms): 754 s on 32 vCPUs (Intel Xeon).", "a molecule's r²SCAN+rVV10 relaxation in VASP, and its single points in the other functionals, 2 runs (2 to 3 atoms): 457 to 496 s each on 16 vCPUs (AMD EPYC)."]}